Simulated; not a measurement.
{"formula": "Y3As2P", "space_group": "P-3m1", "property": "surface energy and work function", "of": {"face": "(1 0 -1 2)", "termination": "Y3As2P, with Y3As2P at 2.89 Å beneath it as cut"}, "method": {"name": "r²SCAN on a slab", "program": "dft", "known_error": "In our r²SCAN tests, work functions were 0.2 eV too low on average and up to 0.7 (37 faces of 16 crystals), and five elements' mean surface energies within 21% of measurement; compounds' are untested."}, "notes": ["The surface stress is rough: in our test on one face of a metal, it went from 0.8 to 1.9 N/m with the mesh and the thickness.", "The cut breaks 8.0 Y–As (2.90 to 2.91 Å) and 4.0 Y–P (2.86 Å) bonds per nm², for the two new faces together.", "The slab is bare and stoichiometric. A learned potential (PET-OMat) chose its cut and starting positions, from which r²SCAN relaxed it. A reconstruction may have been missed, and no other thickness was tried."], "values": {"surface_energy_J_per_m2": 0.76, "work_function_eV": 3.95, "tensile_surface_stress_averaged_over_directions_N_per_m": 1.4, "outer_atoms_move_out_from_slab_middle_A": {"Y": -0.1, "As": 0.08, "P": -0.01}}, "structure": {"cell": {"a": 4.084, "c": 10.012}, "sites": [["Y", "1a", 0, 0, 0], ["Y", "2d", "1/3", "2/3", 0.3384], ["As", "2d", "1/3", "2/3", 0.8311], ["P", "1b", 0, 0, 0.5]], "relaxed_in": "r²SCAN", "starting_structure": "a calculated one from the Open Quantum Materials Database", "slab": {"atoms": 30, "thickness_A": 14.4, "surface_cell": {"a": 4.08, "b": 12.26, "gamma": 90.0}}}, "ground_state": {"method": "r²SCAN", "program": "dft", "energy_above_hull_meV_per_atom": 3, "magnetic_order": "none"}, "run_times": {"this_property": ["The learned potential PET-OMat, first guess at the structure, which DFT may not use (6 atoms): 9 s on 4 vCPUs (AMD EPYC).", "The learned potential PET-OMat, screening and relaxations of candidate slabs, 3 runs (at most 112 atoms): from 34 s (1 face) to 2.1 min (14 faces) on 16 vCPUs (AMD EPYC), summing to 3.3 min.", "r²SCAN relaxation in a fixed cell, 3 runs (cell with vacuum): from 28 s (30 atoms, 27 k-points, 5 steps) to 33 s (24 atoms, 36 k-points, 6 steps) on 16 vCPUs (AMD EPYC), summing to 91 s.", "r²SCAN single point, 4 runs: from 20 s (12 atoms, 784 k-points) to 39 s (24 atoms, 112 k-points, cell with vacuum) on 16 vCPUs (AMD EPYC), summing to 2.1 min.", "r²SCAN single point, 2 runs (6 atoms): 78 s (1,610 k-points) and 83 s (1,596 k-points) on 4 vCPUs (AMD EPYC).", "r²SCAN single point with band energies (24 atoms, 84 k-points, bands at 21 k-points, cell with vacuum): 54 s on 16 vCPUs (AMD EPYC).", "Together these used 2.3 vCPU-hours.", "These runs were for 3 cuts of its faces together."]}}